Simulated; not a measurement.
{"material": "Lu₃Si₅ on AlSb(110)", "family": "semiconductors under one contact", "design": {"semiconductor": "AlSb", "face": "(110)", "contact": "Lu3Si5"}, "name": "Lu₃Si₅ on AlSb(110)", "semiconductor": "AlSb", "semiconductor_face": "(110)", "contact": "Lu3Si5", "contact_structure": "AlB₂ type with ordered vacancies", "contact_space_group": "P-62m", "spin": "none, so any magnetic order is left out", "terminating_element": null, "segregated_element": null, "method": "Periodic cells of alternating semiconductor and contact, each with two interfaces and its own orientation of the contact, which takes the strain. The learned potential PET-MAD chose each cell's endings and arrangement. Our DFT code then relaxed all but the semiconductor's middle in r²SCAN (PAW, 480 eV). A barrier joins r²SCAN's Fermi level to the bulk's HSE06 band edges through the electrostatic potential in that middle, with spin–orbit coupling in the valence edge. It and the interface energy are means of the cell's two interfaces. The interface energy is against the bulk semiconductor and the strained contact, whose strain energy is the learned potential's, at the chemical potentials given, which are in the middle of any range that is left free, and against the pure element for any added atoms. That with no reservoir has each cell at the potentials that favour it least, of those that the two crystals allow. A relaxation has settled once its forces are under 0.12 eV/Å and the next step promises under 0.03 eV, or once they are under 0.35 eV/Å and two steps have gained under 0.03 eV.", "check_against_measurements": {"summary": "The calculated electron barriers were compared with 84 published values, for cleanly laid metals and a few silicides on 16 semiconductors, and their difference between two semiconductors under one contact was 0.42 eV off (root mean square), or 0.38 eV without two partly finished cases. Diamond, SiC, GaN and ZnO were then set aside, as their barriers had been 0.6 to 1.2 eV off in separate checks of changing the contact, and on the other eleven it was 0.30 eV off, against 0.58 eV for predicting none, with barriers that were 0.16 eV too low on average, and nearly 0.4 eV on ZnS, ZnTe and CdTe. The difference between two contacts on one III–V crystal was worse than predicting none, and so was that between two nitrides or other such compounds on Si or Ge. On Ge, counting a later comparison, six of the seven contacts that were calculated under 0.35 eV measure 0.49 to 0.60. The ordered alloys, InAs, GaSb, AlSb, AlP, BP, BAs, BeTe, CdSe, the polar faces of CdS, compound contacts on any of these but Si and Ge, hole barriers, interface energies and the effect of changing the face are unchecked.", "properties": {"electron barrier": {"bar": "missed, with an error in a change of 0.42 eV, against a bar of 0.40 and 1.50 for predicting no change, once two partly finished cases are counted", "least_change_taken_as_resolved": "0.45 eV"}}, "failed": {"a barrier's change between two contacts on one III–V crystal": "an error in a change of 0.22 eV, against a bar of 0.40 and 0.17 for predicting no change", "a barrier's change between two nitrides or other such compounds on Si or Ge": "an error in a change of 0.36 eV, against a bar of 0.40 and 0.26 for predicting no change"}}, "known_limit": "Where our DFT code holds a lanthanide's 4f shell in the core, it uses pslibrary's PAW files with an added f projector. That projector was set by agreement with VASP, so a repeat in VASP isn't wholly independent.", "notes": ["the 4f electrons of Lu are held in the core, as for a trivalent atom", "every interface is clean and at 0 K; the search lets the outer 3 to 4 Å of each crystal mix, which for a reactive metal can take up most or all of the contact, as that may be only 11 Å thick", "the search is short and can miss the lowest arrangement, and the barriers have no image lowering or band bending", "the k-mesh is shifted to leave out the zone's centre, so states at a band's very edge aren't sampled; a negative barrier means that the Fermi level lies in the band, and its size is rough", "VASP supplied the band edges' small steps from the k-mesh to the true extrema, and the spin–orbit shift"], "electron_barrier_eV": 0.8, "hole_barrier_eV": 0.77, "hse06_band_gap_eV": 1.57, "interface_energy_J_per_m2": 0.57, "interface_energy_with_no_reservoir_J_per_m2": 1.12, "values_are": "means over the cells", "cells_without_a_result": 0, "barrier_standard_error_eV": 0.11, "barrier_standard_error_is": "from the difference between a cell's two interfaces", "chemical_potentials_against_the_elements_eV": {"Al": -0.27, "Sb": -0.27, "Lu": -0.87, "Si": -0.52}, "cells": [{"contact_face": "(11-20)", "contact_strains_percent": [-4.1, -6.8], "area_angstrom2": 81.0, "formula": "Al37Lu31Sb39Si40", "electron_barrier_eV": 0.69, "hole_barrier_eV": 0.88, "interface_energy_J_per_m2": 0.45, "rough_electron_barriers_at_the_semiconductors_upper_and_lower_faces_from_the_field_in_its_middle_eV": [0.62, 0.76], "k_mesh": [4, 4, 1], "largest_force_eV_per_angstrom": 0.037, "relaxation_settled": true, "thickest_mixed_layer_angstrom": 0.8, "contact_atoms": 71, "contact_atoms_over_3.6_angstrom_from_the_semiconductors": 53, "structure_from_the_learned_potential": {"lattice_angstrom": [[4.37, 6.18, 0.0], [-8.74, 6.18, 0.0], [-1.514, -1.824, 43.056]], "species": ["Si", "Si", "Si", "Si", "Si", "Si", "Si", "Si", "Si", "Si", "Lu", "Lu", "Lu", "Lu", "Lu", "Lu", "Sb", "Sb", "Al", "Sb", "Al", "Sb", "Sb", "Al", "Al", "Al", "Al", "Sb", "Al", "Sb", "Sb", "Al", "Al", "Al", "Sb", "Sb", "Sb", "Al", "Al", "Al", "Sb", "Sb", "Sb", "Al", "Al", "Al", "Sb", "Sb", "Sb", "Al", "Al", "Al", "Sb", "Sb", "Sb", "Al", "Al", "Al", "Sb", "Sb", "Sb", "Al", "Al", "Al", "Sb", "Sb", "Sb", "Sb", "Sb", "Al", "Al", "Al", "Sb", "Al", "Al", "Sb", "Al", "Sb", "Sb", "Sb", "Al", "Sb", "Al", "Al", "Sb", "Al", "Sb", "Al", "Sb", "Sb", "Lu", "Al", "Sb", "Lu", "Lu", "Lu", "Lu", "Lu", "Lu", "Si", "Si", "Si", "Si", "Si", "Si", "Si", "Si", "Si", "Si", "Lu", "Lu", "Lu", "Lu", "Lu", "Lu", "Si", "Si", "Si", "Si", "Si", "Si", "Si", "Si", "Si", "Si", "Lu", "Lu", "Lu", "Lu", "Lu", "Lu", "Si", "Si", "Si", "Si", "Si", "Si", "Si", "Si", "Si", "Si", "Lu", "Lu", "Lu", "Lu", "Lu", "Lu"], "cartesian_positions_angstrom": [[-1.67, 5.14, -15.262], [0.558, 8.175, -15.252], [-2.431, 10.287, -15.097], [-4.867, 7.351, -14.937], [1.511, 2.906, -14.936], [-4.095, 11.453, -14.048], [2.239, 7.002, -14.073], [-0.17, 4.082, -13.836], [-3.179, 6.197, -13.772], [-0.903, 9.177, -13.758], [-3.535, 8.873, -12.97], [-2.749, 3.61, -12.934], [-5.778, 5.506, -12.888], [-0.539, 6.628, -12.843], [0.221, 1.532, -12.82], [2.334, 4.581, -12.628], [-5.926, 7.99, -11.473], [1.976, 7.313, -11.372], [-3.145, 6.528, -11.224], [-0.087, 4.77, -10.049], [-2.336, 9.006, -10.064], [-4.256, 10.985, -10.042], [-4.408, 4.521, -9.902], [-2.124, 3.124, -9.566], [2.256, 3.404, -9.456], [-0.046, 6.134, -7.698], [-4.318, 12.317, -7.693], [-2.187, 7.736, -7.689], [-4.364, 6.161, -7.678], [-6.545, 7.723, -7.578], [2.189, 7.616, -7.562], [-2.185, 9.27, -5.463], [-6.555, 9.27, -5.463], [-2.185, 3.09, -5.463], [-4.37, 4.635, -5.463], [-4.37, 10.816, -5.463], [0.0, 4.635, -5.463], [-4.37, 6.18, -3.278], [-4.37, 12.361, -3.278], [0.0, 6.18, -3.278], [-2.185, 7.725, -3.278], [-6.555, 7.725, -3.278], [2.185, 7.725, -3.278], [-2.185, 9.27, -1.092], [-6.555, 9.27, -1.092], [-2.185, 3.09, -1.092], [-4.37, 4.635, -1.092], [-4.37, 10.816, -1.092], [0.0, 4.635, -1.092], [-4.37, 6.18, 1.092], [-8.74, 6.18, 1.092], [0.0, 6.18, 1.092], [-2.185, 7.725, 1.092], [-6.555, 7.725, 1.092], [2.185, 7.725, 1.092], [-2.185, 9.27, 3.278], [-6.555, 9.27, 3.278], [-2.185, 3.09, 3.278], [-4.37, 4.635, 3.278], [-4.37, 10.816, 3.278], [0.0, 4.635, 3.278], [-4.37, 6.18, 5.463], [-8.74, 6.18, 5.463], [0.0, 6.18, 5.463], [-2.185, 7.725, 5.463], [-6.555, 7.725, 5.463], [2.185, 7.725, 5.463], [-4.369, 4.584, 7.593], [-4.387, 10.778, 7.629], [2.149, 3.092, 7.62], [-2.157, 3.09, 7.659], [-2.198, 9.242, 7.665], [0.002, 4.68, 7.706], [-4.365, 6.134, 9.727], [4.334, 6.185, 9.751], [-6.56, 7.656, 9.749], [0.016, 6.248, 9.896], [-2.219, 7.719, 9.892], [-2.157, 1.594, 9.909], [-4.367, 4.507, 11.839], [2.044, 3.082, 11.843], [-4.463, 10.813, 11.946], [-2.255, 9.231, 12.112], [-2.069, 3.12, 12.127], [0.032, 4.788, 12.136], [-4.396, 6.337, 13.715], [-6.79, 7.534, 13.965], [4.103, 6.191, 14.251], [-2.399, 7.891, 14.505], [-1.862, 2.146, 14.66], [-5.034, 9.588, 14.679], [0.86, 5.227, 14.752], [-4.697, 4.356, 15.455], [-1.98, 4.84, 16.573], [0.084, 7.858, 16.627], [0.678, 2.827, 16.765], [2.833, 5.978, 16.891], [-4.865, 6.848, 16.961], [-2.676, 9.866, 17.026], [-5.376, 9.493, 17.473], [-7.556, 6.377, 17.562], [-2.052, 2.51, 18.149], [0.141, 5.559, 18.147], [-2.157, 7.174, 18.162], [-4.194, 4.052, 18.218], [1.893, 4.315, 19.018], [-0.286, 1.259, 19.013], [-6.051, 5.346, 19.065], [-3.91, 8.436, 19.061], [-4.279, 11.031, 20.009], [-6.468, 7.933, 20.022], [1.656, 6.827, 20.223], [-0.533, 3.733, 20.23], [-1.465, 9.022, 20.245], [-3.642, 5.95, 20.267], [-3.189, 3.3, 20.76], [-0.995, 6.381, 20.713], [-6.435, 5.593, 21.506], [-4.24, 8.68, 21.501], [0.053, 1.006, 21.498], [2.258, 4.087, 21.513], [-1.736, 2.27, 22.359], [0.448, 5.362, 22.35], [-4.642, 4.323, 22.38], [-2.44, 7.409, 22.385], [0.101, 7.934, 23.342], [-2.092, 4.836, 23.34], [-2.733, 9.932, 23.559], [-4.92, 6.836, 23.56], [2.904, 5.942, 23.569], [0.72, 2.852, 23.566], [-7.562, 6.39, 24.167], [-5.396, 9.496, 24.161], [-2.05, 2.496, 24.832], [0.172, 5.557, 24.78], [-4.34, 4.112, 24.803], [-2.091, 7.159, 24.838], [-6.109, 5.355, 25.736], [-3.89, 8.432, 25.633], [-0.27, 1.232, 25.722], [1.895, 4.337, 25.774], [-4.325, 10.982, 26.768], [-6.433, 7.975, 26.743], [1.61, 6.894, 26.91], [-0.6, 3.756, 26.909], [-1.382, 8.982, 26.907], [-3.581, 5.88, 26.907]]}, "structure_relaxed_in_r2scan": {"lattice_angstrom": [[4.37, 6.18, 0.0], [-8.74, 6.18, 0.0], [-1.489, -1.837, 43.136]], "species": ["Si", "Si", "Si", "Si", "Si", "Si", "Si", "Si", "Si", "Si", "Lu", "Lu", "Lu", "Lu", "Lu", "Lu", "Sb", "Sb", "Al", "Sb", "Al", "Sb", "Sb", "Al", "Al", "Al", "Al", "Sb", "Al", "Sb", "Sb", "Al", "Al", "Al", "Sb", "Sb", "Sb", "Al", "Al", "Al", "Sb", "Sb", "Sb", "Al", "Al", "Al", "Sb", "Sb", "Sb", "Al", "Al", "Al", "Sb", "Sb", "Sb", "Al", "Al", "Al", "Sb", "Sb", "Sb", "Al", "Al", "Al", "Sb", "Sb", "Sb", "Sb", "Sb", "Al", "Al", "Al", "Sb", "Al", "Al", "Sb", "Al", "Sb", "Sb", "Sb", "Al", "Sb", "Al", "Al", "Sb", "Al", "Sb", "Al", "Sb", "Sb", "Lu", "Al", "Sb", "Lu", "Lu", "Lu", "Lu", "Lu", "Lu", "Si", "Si", "Si", "Si", "Si", "Si", "Si", "Si", "Si", "Si", "Lu", "Lu", "Lu", "Lu", "Lu", "Lu", "Si", "Si", "Si", "Si", "Si", "Si", "Si", "Si", "Si", "Si", "Lu", "Lu", "Lu", "Lu", "Lu", "Lu", "Si", "Si", "Si", "Si", "Si", "Si", "Si", "Si", "Si", "Si", "Lu", "Lu", "Lu", "Lu", "Lu", "Lu"], "cartesian_positions_angstrom": [[-1.666, 5.16, -15.233], [0.544, 8.191, -15.3], [-2.448, 10.311, -15.111], [-4.812, 7.338, -15.007], [1.459, 2.948, -14.967], [-4.09, 11.45, -14.033], [2.233, 7.011, -14.127], [-0.191, 4.091, -13.77], [-3.174, 6.218, -13.794], [-0.922, 9.174, -13.796], [-3.554, 8.896, -12.98], [-2.761, 3.61, -12.944], [-5.774, 5.537, -12.944], [-0.525, 6.632, -12.83], [0.184, 1.533, -12.846], [2.32, 4.606, -12.627], [-5.966, 8.016, -11.519], [1.977, 7.321, -11.368], [-3.132, 6.516, -11.283], [-0.103, 4.78, -10.046], [-2.368, 8.982, -10.038], [-4.261, 10.983, -10.05], [-4.423, 4.518, -9.925], [-2.135, 3.14, -9.588], [2.233, 3.402, -9.486], [-0.033, 6.125, -7.707], [-4.304, 12.312, -7.706], [-2.183, 7.722, -7.66], [-4.362, 6.153, -7.689], [-6.538, 7.729, -7.583], [2.199, 7.63, -7.569], [-2.185, 9.27, -5.463], [-6.555, 9.27, -5.463], [-2.185, 3.09, -5.463], [-4.37, 4.635, -5.463], [-4.37, 10.816, -5.463], [0.0, 4.635, -5.463], [-4.37, 6.18, -3.278], [-4.37, 12.361, -3.278], [0.0, 6.18, -3.278], [-2.185, 7.725, -3.278], [-6.555, 7.725, -3.278], [2.185, 7.725, -3.278], [-2.185, 9.27, -1.092], [-6.555, 9.27, -1.092], [-2.185, 3.09, -1.092], [-4.37, 4.635, -1.092], [-4.37, 10.816, -1.092], [0.0, 4.635, -1.092], [-4.37, 6.18, 1.092], [-8.74, 6.18, 1.092], [0.0, 6.18, 1.092], [-2.185, 7.725, 1.092], [-6.555, 7.725, 1.092], [2.185, 7.725, 1.092], [-2.185, 9.27, 3.278], [-6.555, 9.27, 3.278], [-2.185, 3.09, 3.278], [-4.37, 4.635, 3.278], [-4.37, 10.816, 3.278], [0.0, 4.635, 3.278], [-4.37, 6.18, 5.463], [-8.74, 6.18, 5.463], [0.0, 6.18, 5.463], [-2.185, 7.725, 5.463], [-6.555, 7.725, 5.463], [2.185, 7.725, 5.463], [-4.379, 4.594, 7.589], [-4.39, 10.784, 7.619], [2.151, 3.088, 7.627], [-2.171, 3.094, 7.65], [-2.203, 9.245, 7.661], [-0.005, 4.67, 7.679], [-4.374, 6.132, 9.736], [4.311, 6.193, 9.742], [-6.572, 7.655, 9.756], [0.003, 6.215, 9.88], [-2.224, 7.713, 9.862], [-2.19, 1.591, 9.867], [-4.383, 4.511, 11.856], [2.03, 3.081, 11.854], [-4.487, 10.81, 11.913], [-2.298, 9.23, 12.088], [-2.079, 3.092, 12.103], [0.011, 4.773, 12.122], [-4.418, 6.367, 13.711], [-6.811, 7.532, 13.987], [4.118, 6.157, 14.248], [-2.417, 7.92, 14.459], [-1.867, 2.086, 14.62], [-5.065, 9.591, 14.684], [0.781, 5.199, 14.789], [-4.66, 4.361, 15.467], [-1.932, 4.841, 16.522], [0.076, 7.848, 16.587], [0.674, 2.862, 16.798], [2.845, 5.985, 16.9], [-4.849, 6.859, 16.964], [-2.674, 9.876, 16.998], [-5.369, 9.505, 17.534], [-7.551, 6.388, 17.626], [-1.993, 2.477, 18.071], [0.196, 5.556, 18.129], [-2.2, 7.2, 18.091], [-4.155, 4.053, 18.243], [1.899, 4.335, 19.049], [-0.287, 1.274, 19.043], [-6.024, 5.336, 19.071], [-3.894, 8.439, 19.058], [-4.264, 11.037, 19.976], [-6.46, 7.938, 19.98], [1.682, 6.832, 20.273], [-0.514, 3.736, 20.275], [-1.465, 9.026, 20.256], [-3.637, 5.972, 20.291], [-3.183, 3.309, 20.866], [-0.981, 6.387, 20.877], [-6.412, 5.596, 21.507], [-4.211, 8.671, 21.492], [0.052, 1.024, 21.506], [2.235, 4.111, 21.505], [-1.711, 2.27, 22.397], [0.474, 5.356, 22.409], [-4.643, 4.33, 22.391], [-2.44, 7.425, 22.416], [0.108, 7.94, 23.334], [-2.089, 4.844, 23.335], [-2.726, 9.93, 23.607], [-4.898, 6.84, 23.617], [2.906, 5.943, 23.636], [0.734, 2.868, 23.633], [-7.547, 6.393, 24.166], [-5.388, 9.501, 24.323], [-1.983, 2.462, 24.82], [0.189, 5.558, 24.823], [-4.373, 4.145, 24.801], [-2.117, 7.2, 24.835], [-6.118, 5.369, 25.748], [-3.865, 8.425, 25.71], [-0.23, 1.222, 25.763], [1.887, 4.356, 25.885], [-4.31, 10.995, 26.808], [-6.428, 7.98, 26.796], [1.64, 6.93, 26.983], [-0.605, 3.733, 26.971], [-1.364, 9.005, 26.985], [-3.587, 5.871, 26.974]]}}, {"contact_face": "(10-11)", "contact_strains_percent": [-4.1, -5.0], "area_angstrom2": 81.0, "formula": "Al33Lu26Sb36Si36", "electron_barrier_eV": 0.83, "hole_barrier_eV": 0.74, "interface_energy_J_per_m2": 0.62, "rough_electron_barriers_at_the_semiconductors_upper_and_lower_faces_from_the_field_in_its_middle_eV": [1.08, 0.58], "k_mesh": [4, 2, 1], "largest_force_eV_per_angstrom": 0.117, "relaxation_settled": true, "thickest_mixed_layer_angstrom": 0.0, "contact_atoms": 62, "contact_atoms_over_3.6_angstrom_from_the_semiconductors": 46, "structure_from_the_learned_potential": {"lattice_angstrom": [[0.0, 6.18, 0.0], [-13.11, 0.0, 0.0], [0.56, 0.495, 39.355]], "species": ["Si", "Si", "Lu", "Lu", "Si", "Si", "Si", "Si", "Lu", "Lu", "Si", "Si", "Si", "Lu", "Lu", "Lu", "Sb", "Al", "Al", "Sb", "Sb", "Sb", "Al", "Sb", "Sb", "Al", "Al", "Sb", "Al", "Al", "Sb", "Al", "Sb", "Al", "Al", "Al", "Sb", "Sb", "Sb", "Al", "Al", "Al", "Sb", "Sb", "Sb", "Al", "Al", "Al", "Sb", "Sb", "Sb", "Al", "Al", "Al", "Sb", "Sb", "Sb", "Al", "Al", "Al", "Sb", "Sb", "Sb", "Al", "Al", "Al", "Sb", "Sb", "Sb", "Sb", "Sb", "Al", "Al", "Sb", "Al", "Al", "Al", "Al", "Sb", "Sb", "Sb", "Sb", "Al", "Sb", "Sb", "Lu", "Si", "Lu", "Lu", "Si", "Si", "Lu", "Lu", "Si", "Si", "Si", "Si", "Lu", "Lu", "Si", "Si", "Lu", "Lu", "Si", "Si", "Si", "Si", "Lu", "Lu", "Si", "Si", "Si", "Si", "Lu", "Lu", "Si", "Si", "Lu", "Lu", "Si", "Si", "Si", "Si", "Lu", "Lu", "Si", "Si", "Si", "Si", "Lu", "Lu"], "cartesian_positions_angstrom": [[-4.324, 3.651, -16.417], [-10.914, 0.553, -16.342], [-8.21, 0.012, -16.093], [-1.62, 3.216, -16.109], [-5.422, 1.297, -15.595], [-12.047, 4.201, -15.604], [-5.761, 5.155, -15.285], [-12.598, 1.776, -15.168], [-3.157, 6.025, -14.882], [-9.864, 2.774, -14.812], [-0.446, 5.541, -14.472], [-7.488, 4.137, -14.13], [-7.283, 1.794, -14.124], [-4.687, 3.142, -13.591], [-13.0, 3.393, -12.887], [-8.74, 5.952, -12.519], [-2.282, 1.675, -12.216], [-13.017, 0.268, -12.224], [-4.363, 5.906, -12.17], [-10.757, 1.79, -11.963], [-6.421, 1.377, -11.661], [-0.027, 4.722, -9.988], [-2.214, 3.082, -9.879], [-8.745, 4.681, -9.833], [-4.348, 4.639, -9.794], [-10.905, 3.178, -9.697], [-6.576, 3.168, -9.683], [-2.157, 1.558, -7.686], [-0.013, 6.173, -7.659], [-8.736, 6.172, -7.634], [-10.943, 1.52, -7.632], [-4.343, 0.018, -7.621], [-6.544, 1.519, -7.611], [-10.925, 3.09, -5.463], [-6.555, 3.09, -5.463], [-2.185, 3.09, -5.463], [-13.11, 4.635, -5.463], [-8.74, 4.635, -5.463], [-4.37, 4.635, -5.463], [-8.74, 0.0, -3.278], [-4.37, 0.0, -3.278], [-13.11, 0.0, -3.278], [-10.925, 1.545, -3.278], [-6.555, 1.545, -3.278], [-2.185, 1.545, -3.278], [-6.555, 3.09, -1.092], [-2.185, 3.09, -1.092], [-10.925, 3.09, -1.092], [-8.74, 4.635, -1.092], [-4.37, 4.635, -1.092], [0.0, 4.635, -1.092], [-4.37, 0.0, 1.092], [-13.11, 0.0, 1.092], [-8.74, 0.0, 1.092], [-6.555, 1.545, 1.092], [-2.185, 1.545, 1.092], [-10.925, 1.545, 1.092], [-2.185, 3.09, 3.278], [-10.925, 3.09, 3.278], [-6.555, 3.09, 3.278], [-4.37, 4.635, 3.278], [0.0, 4.635, 3.278], [-8.74, 4.635, 3.278], [-13.11, 0.0, 5.463], [-8.74, 0.0, 5.463], [-4.37, 0.0, 5.463], [-2.185, 1.545, 5.463], [-10.925, 1.545, 5.463], [-6.555, 1.545, 5.463], [-0.007, 4.612, 7.593], [-8.75, 4.618, 7.623], [-6.551, 3.126, 7.623], [-10.943, 3.074, 7.645], [-4.349, 4.634, 7.686], [-2.167, 3.056, 7.695], [-4.321, 0.185, 9.743], [-8.74, 0.024, 9.751], [-0.11, 6.171, 9.739], [-10.971, 1.468, 9.774], [-6.598, 1.728, 9.912], [-2.143, 1.698, 10.01], [-0.345, 4.357, 11.734], [-11.109, 3.072, 11.899], [-8.912, 4.667, 11.97], [-4.059, 5.238, 12.264], [-6.706, 0.386, 12.491], [-4.215, 1.627, 13.0], [-6.361, 3.416, 13.274], [-1.486, 0.614, 13.201], [-11.992, 5.404, 13.733], [-11.756, 1.568, 13.78], [-2.929, 3.49, 14.511], [-9.435, 0.179, 14.563], [-0.378, 2.584, 14.942], [-6.764, 5.48, 15.107], [-7.152, 1.635, 15.227], [-0.682, 4.912, 15.296], [-4.459, 0.574, 15.681], [-11.028, 3.62, 15.751], [-8.363, 4.129, 16.11], [-1.764, 1.04, 16.111], [-5.745, 3.553, 16.824], [-12.219, 0.55, 16.655], [-2.88, 4.857, 16.961], [-9.212, 1.824, 16.849], [-3.224, 2.534, 17.272], [-9.753, 5.664, 17.312], [-0.638, 3.422, 17.802], [-7.188, 0.295, 17.879], [-4.623, 5.582, 18.416], [-11.123, 2.48, 18.348], [-4.968, 1.715, 18.739], [-11.509, 4.811, 18.665], [-2.169, 0.528, 18.968], [-8.716, 3.6, 18.996], [-12.616, 1.011, 19.443], [-6.07, 4.079, 19.574], [-3.411, 3.614, 20.04], [-9.978, 0.511, 20.071], [-0.603, 4.821, 20.277], [-7.189, 1.711, 20.391], [-0.966, 2.51, 20.592], [-7.556, 5.554, 20.681], [-11.503, 3.389, 21.149], [-4.936, 0.329, 21.222], [-2.363, 5.642, 21.698], [-8.951, 2.552, 21.776], [-2.694, 1.781, 22.069], [-9.42, 4.886, 22.175], [-12.946, 0.505, 22.176], [-6.442, 3.62, 22.38]]}, "structure_relaxed_in_r2scan": {"lattice_angstrom": [[0.0, 6.18, 0.0], [-13.11, 0.0, 0.0], [0.671, 0.488, 39.416]], "species": ["Si", "Si", "Lu", "Lu", "Si", "Si", "Si", "Si", "Lu", "Lu", "Si", "Si", "Si", "Lu", "Lu", "Lu", "Sb", "Al", "Al", "Sb", "Sb", "Sb", "Al", "Sb", "Sb", "Al", "Al", "Sb", "Al", "Al", "Sb", "Al", "Sb", "Al", "Al", "Al", "Sb", "Sb", "Sb", "Al", "Al", "Al", "Sb", "Sb", "Sb", "Al", "Al", "Al", "Sb", "Sb", "Sb", "Al", "Al", "Al", "Sb", "Sb", "Sb", "Al", "Al", "Al", "Sb", "Sb", "Sb", "Al", "Al", "Al", "Sb", "Sb", "Sb", "Sb", "Sb", "Al", "Al", "Sb", "Al", "Al", "Al", "Al", "Sb", "Sb", "Sb", "Sb", "Al", "Sb", "Sb", "Lu", "Si", "Lu", "Lu", "Si", "Si", "Lu", "Lu", "Si", "Si", "Si", "Si", "Lu", "Lu", "Si", "Si", "Lu", "Lu", "Si", "Si", "Si", "Si", "Lu", "Lu", "Si", "Si", "Si", "Si", "Lu", "Lu", "Si", "Si", "Lu", "Lu", "Si", "Si", "Si", "Si", "Lu", "Lu", "Si", "Si", "Si", "Si", "Lu", "Lu"], "cartesian_positions_angstrom": [[-4.371, 3.649, -16.447], [-10.956, 0.484, -16.327], [-8.23, 0.034, -16.122], [-1.629, 3.234, -16.148], [-5.465, 1.292, -15.632], [-12.029, 4.291, -15.627], [-5.796, 5.154, -15.326], [-12.579, 1.853, -15.227], [-3.22, 5.994, -14.92], [-9.888, 2.75, -14.846], [-0.549, 5.518, -14.468], [-7.496, 4.148, -14.119], [-7.281, 1.818, -14.124], [-4.711, 3.162, -13.642], [-13.001, 3.402, -12.943], [-8.704, 5.983, -12.483], [-2.26, 1.649, -12.189], [-13.032, 0.266, -12.237], [-4.25, 5.874, -12.122], [-10.77, 1.77, -11.976], [-6.336, 1.314, -11.667], [-0.021, 4.721, -9.979], [-2.201, 3.074, -9.878], [-8.74, 4.67, -9.823], [-4.345, 4.624, -9.753], [-10.904, 3.157, -9.73], [-6.568, 3.142, -9.731], [-2.155, 1.558, -7.674], [-0.01, 6.168, -7.662], [-8.735, 6.183, -7.642], [-10.947, 1.529, -7.628], [-4.348, 0.027, -7.616], [-6.548, 1.533, -7.611], [-10.925, 3.09, -5.463], [-6.555, 3.09, -5.463], [-2.185, 3.09, -5.463], [-13.11, 4.635, -5.463], [-8.74, 4.635, -5.463], [-4.37, 4.635, -5.463], [-8.74, 0.0, -3.278], [-4.37, 0.0, -3.278], [-13.11, 0.0, -3.278], [-10.925, 1.545, -3.278], [-6.555, 1.545, -3.278], [-2.185, 1.545, -3.278], [-6.555, 3.09, -1.092], [-2.185, 3.09, -1.092], [-10.925, 3.09, -1.092], [-8.74, 4.635, -1.092], [-4.37, 4.635, -1.092], [0.0, 4.635, -1.092], [-4.37, 0.0, 1.092], [-13.11, 0.0, 1.092], [-8.74, 0.0, 1.092], [-6.555, 1.545, 1.092], [-2.185, 1.545, 1.092], [-10.925, 1.545, 1.092], [-2.185, 3.09, 3.278], [-10.925, 3.09, 3.278], [-6.555, 3.09, 3.278], [-4.37, 4.635, 3.278], [0.0, 4.635, 3.278], [-8.74, 4.635, 3.278], [-13.11, 0.0, 5.463], [-8.74, 0.0, 5.463], [-4.37, 0.0, 5.463], [-2.185, 1.545, 5.463], [-10.925, 1.545, 5.463], [-6.555, 1.545, 5.463], [-0.019, 4.621, 7.585], [-8.742, 4.625, 7.611], [-6.549, 3.128, 7.624], [-10.946, 3.103, 7.623], [-4.355, 4.641, 7.666], [-2.169, 3.059, 7.69], [-4.307, 0.161, 9.748], [-8.736, 0.039, 9.736], [-0.092, 6.2, 9.727], [-10.959, 1.489, 9.726], [-6.584, 1.738, 9.92], [-2.15, 1.706, 9.985], [-0.333, 4.372, 11.701], [-11.129, 3.062, 11.861], [-8.971, 4.683, 11.93], [-4.095, 5.178, 12.228], [-6.763, 0.329, 12.464], [-4.236, 1.562, 12.989], [-6.442, 3.385, 13.161], [-1.524, 0.598, 13.25], [-12.067, 5.402, 13.782], [-11.8, 1.59, 13.778], [-2.988, 3.461, 14.54], [-9.475, 0.133, 14.577], [-0.426, 2.603, 14.934], [-6.78, 5.431, 15.066], [-7.163, 1.6, 15.174], [-0.743, 4.923, 15.363], [-4.501, 0.567, 15.779], [-11.096, 3.669, 15.83], [-8.416, 4.213, 16.191], [-1.776, 1.043, 16.161], [-5.77, 3.546, 16.846], [-12.233, 0.569, 16.656], [-2.9, 4.851, 17.009], [-9.152, 1.898, 16.819], [-3.253, 2.528, 17.281], [-9.797, 5.711, 17.336], [-0.642, 3.379, 17.838], [-7.21, 0.257, 17.889], [-4.635, 5.578, 18.442], [-11.097, 2.469, 18.352], [-4.964, 1.701, 18.751], [-11.515, 4.797, 18.701], [-2.19, 0.547, 19.051], [-8.746, 3.64, 19.081], [-12.591, 1.028, 19.486], [-6.046, 4.081, 19.602], [-3.347, 3.634, 20.029], [-9.927, 0.525, 20.078], [-0.546, 4.831, 20.307], [-7.145, 1.718, 20.415], [-0.915, 2.52, 20.621], [-7.485, 5.576, 20.701], [-11.446, 3.354, 21.212], [-4.882, 0.284, 21.255], [-2.294, 5.62, 21.734], [-8.886, 2.503, 21.827], [-2.632, 1.771, 22.084], [-9.278, 4.847, 22.122], [-12.924, 0.526, 22.244], [-6.408, 3.627, 22.432]]}}, {"contact_face": "(10-11)", "contact_strains_percent": [-4.1, -5.0], "area_angstrom2": 81.0, "formula": "Al36Lu26Sb37Si34", "electron_barrier_eV": 0.88, "hole_barrier_eV": 0.69, "interface_energy_J_per_m2": 0.66, "rough_electron_barriers_at_the_semiconductors_upper_and_lower_faces_from_the_field_in_its_middle_eV": [1.09, 0.68], "k_mesh": [4, 2, 1], "largest_force_eV_per_angstrom": 0.092, "relaxation_settled": true, "thickest_mixed_layer_angstrom": 1.4, "contact_atoms": 60, "contact_atoms_over_3.6_angstrom_from_the_semiconductors": 36, "structure_from_the_learned_potential": {"lattice_angstrom": [[0.0, 6.18, 0.0], [-13.11, 0.0, 0.0], [-2.36, -2.956, 39.902]], "species": ["Si", "Si", "Lu", "Lu", "Si", "Si", "Si", "Si", "Lu", "Lu", "Si", "Lu", "Si", "Lu", "Al", "Al", "Al", "Sb", "Sb", "Sb", "Lu", "Sb", "Sb", "Sb", "Al", "Al", "Al", "Al", "Sb", "Al", "Al", "Sb", "Sb", "Al", "Al", "Al", "Sb", "Sb", "Sb", "Al", "Al", "Al", "Sb", "Sb", "Sb", "Al", "Al", "Al", "Sb", "Sb", "Sb", "Al", "Al", "Al", "Sb", "Sb", "Sb", "Al", "Al", "Al", "Sb", "Sb", "Sb", "Al", "Al", "Al", "Sb", "Sb", "Sb", "Sb", "Al", "Al", "Sb", "Al", "Sb", "Al", "Sb", "Sb", "Al", "Sb", "Al", "Al", "Al", "Sb", "Sb", "Al", "Lu", "Sb", "Si", "Lu", "Sb", "Lu", "Si", "Lu", "Lu", "Si", "Si", "Si", "Si", "Lu", "Lu", "Si", "Si", "Lu", "Lu", "Si", "Si", "Si", "Si", "Lu", "Lu", "Si", "Si", "Si", "Si", "Lu", "Lu", "Si", "Si", "Lu", "Lu", "Si", "Si", "Si", "Si", "Lu", "Lu", "Si", "Si", "Si", "Si", "Lu", "Lu"], "cartesian_positions_angstrom": [[-8.893, 0.887, -16.373], [-2.344, 4.076, -16.154], [-11.569, 1.415, -15.887], [-4.975, 4.591, -15.809], [-7.627, 3.427, -15.515], [-1.271, 0.25, -15.445], [-0.81, 2.633, -15.195], [-7.309, 5.768, -15.143], [-9.952, 4.732, -14.762], [-3.548, 1.665, -14.603], [-12.482, 5.536, -14.116], [-8.58, 1.614, -13.726], [-6.293, 3.502, -13.478], [-1.805, 4.664, -13.219], [-0.14, 1.521, -13.115], [-4.72, 5.402, -12.659], [-7.937, 5.193, -12.465], [-10.934, 2.684, -12.382], [-6.252, 1.351, -11.897], [-2.408, 1.611, -11.864], [-11.001, 5.805, -11.744], [-4.358, 4.647, -9.979], [-0.074, 4.768, -9.926], [-8.684, 4.613, -9.8], [-6.465, 3.0, -9.759], [-2.19, 3.102, -9.723], [-10.989, 3.198, -9.696], [-4.357, 6.139, -7.702], [-10.934, 1.484, -7.666], [-0.042, 6.159, -7.651], [-8.706, 6.173, -7.637], [-2.193, 1.533, -7.6], [-6.526, 1.501, -7.589], [-10.925, 3.09, -5.463], [-6.555, 3.09, -5.463], [-2.185, 3.09, -5.463], [-13.11, 4.635, -5.463], [-8.74, 4.635, -5.463], [-4.37, 4.635, -5.463], [-8.74, 0.0, -3.278], [-4.37, 0.0, -3.278], [-13.11, 0.0, -3.278], [-10.925, 1.545, -3.278], [-6.555, 1.545, -3.278], [-2.185, 1.545, -3.278], [-6.555, 3.09, -1.092], [-2.185, 3.09, -1.092], [-10.925, 3.09, -1.092], [-8.74, 4.635, -1.092], [-4.37, 4.635, -1.092], [0.0, 4.635, -1.092], [-4.37, 0.0, 1.092], [-13.11, 0.0, 1.092], [-8.74, 0.0, 1.092], [-6.555, 1.545, 1.092], [-2.185, 1.545, 1.092], [-10.925, 1.545, 1.092], [-2.185, 3.09, 3.278], [-10.925, 3.09, 3.278], [-6.555, 3.09, 3.278], [-4.37, 4.635, 3.278], [0.0, 4.635, 3.278], [-8.74, 4.635, 3.278], [-13.11, 0.0, 5.463], [-8.74, 0.0, 5.463], [-4.37, 0.0, 5.463], [-2.185, 1.545, 5.463], [-10.925, 1.545, 5.463], [-6.555, 1.545, 5.463], [-4.36, 4.61, 7.585], [-10.966, 3.143, 7.6], [-2.19, 3.089, 7.638], [-8.72, 4.598, 7.662], [-6.502, 3.038, 7.693], [-0.036, 4.697, 7.695], [-8.732, 0.02, 9.786], [-10.941, 1.606, 9.785], [-6.392, 1.336, 9.85], [-0.086, 0.129, 9.861], [-2.275, 1.674, 9.916], [-4.122, 5.892, 9.919], [-2.981, 3.955, 11.341], [-11.41, 3.403, 11.74], [-9.011, 4.7, 12.033], [-0.477, 4.93, 12.12], [-6.009, 2.058, 12.383], [-8.867, 1.612, 13.113], [-4.185, 6.172, 13.293], [-4.162, 3.436, 13.497], [-1.7, 1.846, 13.509], [-11.788, 1.914, 13.863], [-6.792, 4.753, 14.078], [-9.579, 5.459, 14.717], [-12.298, 4.867, 15.018], [-5.607, 1.792, 15.287], [-8.322, 2.85, 15.586], [-1.741, 5.991, 15.58], [-7.931, 0.472, 15.839], [-1.534, 3.613, 15.799], [-4.053, 4.715, 16.339], [-10.575, 1.497, 16.503], [-6.686, 4.103, 16.846], [-0.107, 0.785, 16.899], [-2.672, 1.693, 17.502], [-9.267, 4.728, 17.444], [-5.686, 0.332, 17.652], [-12.725, 3.125, 17.281], [-5.228, 2.663, 17.999], [-11.82, 5.474, 18.012], [-7.86, 1.835, 18.511], [-1.322, 4.886, 18.541], [-3.885, 5.839, 19.08], [-10.558, 2.802, 18.998], [-3.532, 3.517, 19.446], [-10.141, 0.46, 19.335], [-6.317, 4.695, 19.716], [-12.879, 1.573, 19.684], [-8.983, 4.176, 20.202], [-2.429, 1.133, 20.262], [-5.072, 1.626, 20.775], [-11.621, 4.709, 20.769], [-7.907, 0.388, 20.984], [-1.334, 3.494, 21.045], [-7.522, 2.702, 21.349], [-0.968, 5.807, 21.356], [-10.109, 1.817, 21.857], [-3.565, 4.917, 21.942], [-6.15, 5.836, 22.485], [-12.69, 2.648, 22.395], [-5.794, 3.514, 22.8], [-12.282, 0.327, 22.792], [-8.622, 4.715, 22.956], [-2.062, 1.632, 23.042]]}, "structure_relaxed_in_r2scan": {"lattice_angstrom": [[0.0, 6.18, 0.0], [-13.11, 0.0, 0.0], [-2.502, -2.89, 40.062]], "species": ["Si", "Si", "Lu", "Lu", "Si", "Si", "Si", "Si", "Lu", "Lu", "Si", "Lu", "Si", "Lu", "Al", "Al", "Al", "Sb", "Sb", "Sb", "Lu", "Sb", "Sb", "Sb", "Al", "Al", "Al", "Al", "Sb", "Al", "Al", "Sb", "Sb", "Al", "Al", "Al", "Sb", "Sb", "Sb", "Al", "Al", "Al", "Sb", "Sb", "Sb", "Al", "Al", "Al", "Sb", "Sb", "Sb", "Al", "Al", "Al", "Sb", "Sb", "Sb", "Al", "Al", "Al", "Sb", "Sb", "Sb", "Al", "Al", "Al", "Sb", "Sb", "Sb", "Sb", "Al", "Al", "Sb", "Al", "Sb", "Al", "Sb", "Sb", "Al", "Sb", "Al", "Al", "Al", "Sb", "Sb", "Al", "Lu", "Sb", "Si", "Lu", "Sb", "Lu", "Si", "Lu", "Lu", "Si", "Si", "Si", "Si", "Lu", "Lu", "Si", "Si", "Lu", "Lu", "Si", "Si", "Si", "Si", "Lu", "Lu", "Si", "Si", "Si", "Si", "Lu", "Lu", "Si", "Si", "Lu", "Lu", "Si", "Si", "Si", "Si", "Lu", "Lu", "Si", "Si", "Si", "Si", "Lu", "Lu"], "cartesian_positions_angstrom": [[-8.875, 0.856, -16.39], [-2.326, 4.057, -16.258], [-11.593, 1.363, -16.003], [-4.979, 4.522, -15.876], [-7.683, 3.38, -15.564], [-1.29, 0.228, -15.543], [-0.79, 2.602, -15.248], [-7.293, 5.725, -15.132], [-9.96, 4.749, -14.823], [-3.518, 1.671, -14.653], [-12.526, 5.488, -14.166], [-8.614, 1.566, -13.727], [-6.319, 3.431, -13.523], [-1.91, 4.625, -13.343], [-0.184, 1.454, -13.188], [-4.77, 5.382, -12.704], [-7.985, 5.139, -12.528], [-10.985, 2.595, -12.329], [-6.297, 1.303, -11.886], [-2.443, 1.653, -11.893], [-11.049, 5.715, -11.801], [-4.355, 4.636, -9.992], [-0.064, 4.792, -9.865], [-8.682, 4.631, -9.813], [-6.476, 3.002, -9.776], [-2.163, 3.119, -9.744], [-10.981, 3.227, -9.692], [-4.357, 6.138, -7.714], [-10.916, 1.515, -7.654], [-0.023, 6.197, -7.622], [-8.698, 6.184, -7.638], [-2.196, 1.545, -7.612], [-6.52, 1.516, -7.597], [-10.925, 3.09, -5.463], [-6.555, 3.09, -5.463], [-2.185, 3.09, -5.463], [-13.11, 4.635, -5.463], [-8.74, 4.635, -5.463], [-4.37, 4.635, -5.463], [-8.74, 0.0, -3.278], [-4.37, 0.0, -3.278], [-13.11, 0.0, -3.278], [-10.925, 1.545, -3.278], [-6.555, 1.545, -3.278], [-2.185, 1.545, -3.278], [-6.555, 3.09, -1.092], [-2.185, 3.09, -1.092], [-10.925, 3.09, -1.092], [-8.74, 4.635, -1.092], [-4.37, 4.635, -1.092], [0.0, 4.635, -1.092], [-4.37, 0.0, 1.092], [-13.11, 0.0, 1.092], [-8.74, 0.0, 1.092], [-6.555, 1.545, 1.092], [-2.185, 1.545, 1.092], [-10.925, 1.545, 1.092], [-2.185, 3.09, 3.278], [-10.925, 3.09, 3.278], [-6.555, 3.09, 3.278], [-4.37, 4.635, 3.278], [0.0, 4.635, 3.278], [-8.74, 4.635, 3.278], [-13.11, 0.0, 5.463], [-8.74, 0.0, 5.463], [-4.37, 0.0, 5.463], [-2.185, 1.545, 5.463], [-10.925, 1.545, 5.463], [-6.555, 1.545, 5.463], [-4.329, 4.623, 7.59], [-10.916, 3.109, 7.633], [-2.156, 3.098, 7.639], [-8.684, 4.573, 7.576], [-6.464, 3.034, 7.691], [0.012, 4.684, 7.69], [-8.605, -0.032, 9.694], [-10.829, 1.562, 9.821], [-6.3, 1.335, 9.818], [0.017, 0.127, 9.862], [-2.181, 1.678, 9.931], [-4.043, 5.911, 9.927], [-2.853, 4.008, 11.315], [-11.109, 3.388, 11.802], [-8.635, 4.523, 11.782], [-0.286, 4.863, 12.099], [-6.24, 2.31, 12.299], [-8.918, 1.293, 13.244], [-4.227, 6.264, 13.294], [-4.22, 3.492, 13.396], [-1.655, 1.838, 13.451], [-11.751, 1.931, 13.942], [-6.798, 4.829, 14.121], [-9.547, 5.161, 14.926], [-12.315, 4.926, 15.032], [-5.696, 1.874, 15.315], [-8.388, 2.933, 15.64], [-1.75, 6.024, 15.59], [-7.988, 0.493, 15.949], [-1.589, 3.615, 15.764], [-4.072, 4.741, 16.416], [-10.598, 1.539, 16.632], [-6.731, 4.173, 16.907], [-0.135, 0.794, 16.98], [-2.725, 1.71, 17.547], [-9.25, 4.822, 17.672], [-5.69, 0.4, 17.766], [-12.839, 3.112, 17.33], [-5.264, 2.719, 18.033], [-11.835, 5.531, 18.11], [-7.909, 1.93, 18.604], [-1.352, 4.93, 18.634], [-3.918, 5.844, 19.142], [-10.635, 2.895, 19.082], [-3.583, 3.533, 19.507], [-10.213, 0.574, 19.457], [-6.335, 4.686, 19.864], [-12.932, 1.617, 19.805], [-9.038, 4.142, 20.357], [-2.499, 1.146, 20.317], [-5.189, 1.608, 20.812], [-11.696, 4.75, 20.882], [-8.06, 0.366, 21.062], [-1.422, 3.532, 21.127], [-7.607, 2.681, 21.476], [-1.052, 5.841, 21.43], [-10.211, 1.896, 22.003], [-3.665, 4.986, 22.014], [-6.267, 5.859, 22.595], [-12.8, 2.703, 22.498], [-5.894, 3.525, 22.898], [-12.426, 0.388, 22.898], [-8.699, 4.709, 23.122], [-2.159, 1.65, 23.129]]}}], "notes_on_the_results": {"notes": ["the search could add or remove atoms at the chemical potentials given, as if from a reservoir, and the interface energy includes what that gained; had the two crystals been their only source, with pure elements left over, the same cells would give 1.12 J/m², or less if those elements reacted in turn"]}, "run_times": ["structure search with the learned potential PET-MAD, 3 runs (131 to 147 atoms): 741 to 996 s each on 16 vCPUs (AMD EPYC).", "r²SCAN relaxation in our DFT code, 3 runs (131 to 147 atoms): 338 to 793 s each on 16 vCPUs (AMD EPYC).", "r²SCAN single point in our DFT code, 3 runs (131 to 147 atoms): 258 to 1,429 s each on 16 vCPUs (AMD EPYC)."]}